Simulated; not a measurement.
{"formula": "FrCeTe2", "space_group": "R-3m", "property": "electric field gradients and quadrupole couplings", "method": {"name": "r²SCAN+rVV10", "program": "dft", "known_error": "In our tests on 74 crystals, none a known magnet or with a U, 83 quadrupole couplings lay typically 10% from the measured ones, but small ones can be far off, and in four salts with nearly degenerate d orbitals Fe's Mössbauer splittings were mostly 1.6 to 3 times too large."}, "notes": ["The gradients are for atoms at rest. Vzz is the tensor's principal value of largest size.", "Spin–orbit coupling is left out, which can move the gradients at and beside Ce and Te. In our tests it moved some heavy elements' by next to nothing, and Bi's in Bi₂Se₃ by over half.", "We haven't compared a gradient at Fr with measurement, so the known error doesn't cover it.", "The gradients are those of the magnetic state, whose order, uneven filling of the orbitals or slight distortion can give a site a gradient or an asymmetry that the structure's symmetry forbids. Where it makes a site's atoms differ, the largest is given.", "The remaining notes are on the crystal's structure and ground state.", "Two compounds that might be among its lowest competing phases, Fr₃Ce₁₁Te₁₈ (structure by analogy, space group C2/m, with 32 atoms in its primitive cell) and FrCe₃Te₅ (structure by analogy, space group Pnma, with 36 atoms in its primitive cell), went uncalculated, so the energy above the hull may be too low.", "Nearly all the compounds of Fr from which the hull is built are copies of like elements' compounds, so a missing competing phase is likelier than usual.", "r²SCAN leaves the 4f electron of trivalent Ce at the Fermi level, which can make an insulator a metal. A partly filled 4f shell has several states in r²SCAN, and a calculation can end in one that is up to 0.1 eV per atom above the lowest.", "r²SCAN+rVV10 can choose the wrong magnetic order, or give one to a crystal that really has none."], "caution": "The crystal's structure or ground state is in some doubt; see the notes after the results.", "structure": {"cell": {"a": 4.694, "c": 27.074}, "sites": [["Fr", "3a", 0, 0, 0], ["Ce", "3b", 0, 0, 0.5], ["Te", "6c", 0, 0, 0.2308]], "relaxed_in": "r²SCAN+rVV10", "starting_structure": "a guess, made by putting other elements into another crystal's structure, with its cell estimated from like compounds, by learned potentials and a fit to DFT's volumes"}, "values": {"sites": {"Fr": {"Vzz_1e21_V_per_m2": -23.8, "asymmetry": 0.0, "Vzz_axis": "along c"}, "Ce": {"Vzz_1e21_V_per_m2": null}, "Te": {"Vzz_1e21_V_per_m2": 0.52, "asymmetry": 0.06}}}, "ground_state": {"method": "r²SCAN+rVV10", "program": "dft", "energy_above_hull_meV_per_atom": 0, "magnetic_order": "antiferromagnetic"}, "notes_on_the_results": {"notes": ["In 10²¹ V/m², Vzz comes out as +1.73 (asymmetry 0.02) at Ce. That isn't given as a value, since the f shell may be partly filled, and this calculation can't be relied on for which of its orbitals are filled.", "The remaining notes are on the crystal's structure and ground state.", "Beside the open 4f shell of trivalent Ce, the gap in r²SCAN+rVV10 usually opens at the 4f levels, and one of this size was typically a third of HSE06's in our tests."]}, "run_times": {"this_property": ["r²SCAN+rVV10 single point with electric field gradients (8 atoms, 128 k-points, spin-polarised): 2.7 min on 16 vCPUs (Intel Xeon)."]}}